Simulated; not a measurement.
{"defect": "a dangling bond on N, backed by two Si", "passivant": "H", "place": "2.5 Å into the amorphous Si₃N₄ from interface 2, the N face, (000-1), of GaN under Si₃N₄", "stack": "Si₃N₄ on the polar faces of GaN", "series": ["one dangling bond's passivants (at H176, a dangling bond on N, backed by two Si) in a stack of Si₃N₄ on the polar faces of GaN, by the passivant", "H on the dangling bonds in a stack of Si₃N₄ on the polar faces of GaN", "H, at the dangling bond that H176 leaves in a stack of Si₃N₄ on the polar faces of Al₀.₂₅Ga₀.₇₅N, and in stacks of the same bonding, by the channel's share of Al"], "model": "The clean cell has 292 atoms and is 11.5 × 11.5 Å in the plane. It repeats 12 Å of GaN and 11 Å of amorphous Si₃N₄, with no vacuum. In the plane the GaN has r²SCAN's lattice constant (a = 3.184 Å). The film is one small network of about 3.0 g/cm³, which stands in for the glass. 10% of its atoms are H, which its band edges and permittivity leave out. Interface 1 has 13 Ga–N bonds to the film. Interface 2 has seven N–Si bonds to the film, with three threefold N atoms left unbonded to it. Both faces' bonding was chosen by counting electrons, to fill every bond and to offset the crystal's polarisation. In r²SCAN the highest filled level, which lies mostly on N in the film, is 0.4 eV over the channel's valence edge. The cell has one twofold N atom, five fourfold N atoms and one fivefold Si atom. The cell is one of 48 networks that were annealed by switching bonds under a model of springs, with 21 H atoms on chosen sorts of site. The learned potential PET-MAD relaxed the lowest, and r²SCAN chose among eight for a low energy, a clean gap, a small field in the channel and a usual density. The cell was aged until 47 anneals and pushes with PET-MAD proposed nothing that r²SCAN put 0.01 eV lower. r²SCAN then relaxed its atoms and its period. A real interface has many local structures, and this is only one.", "method": "Plane-wave PAW DFT in our DFT code, with waves that fade out about a cutoff of 510 eV and end at 561, the one k-point (¼, ¼, ¼) and 0.01 eV of Gaussian smearing. The meta-GGA r²SCAN and the screened hybrid HSE06 each relaxed all the atoms, at a fixed lattice. The learned potential PET-MAD, which knows no charge, relaxed 11 starts of the bare defect and 14 with the passivant, and proposed their forms. Rough neutral single points, and then the relaxed states' orbitals, suggested which charges could be stable with the Fermi level between about 0.1 and 4.8 eV on HSE06's scale below. No charge past ±4 was tried, nor past ±2 in a cell that differs from the clean one only by an O atom or an added H. r²SCAN relaxed the likeliest forms, and any that were built by rule, with the charge +1, 0 or −1 when bare and +2, +1 or 0 with the passivant. In each charge that the passivated one held, it also relaxed any new form among the lowest two that another learned potential found from those forms and 32 or more distortions. HSE06 relaxed the lowest of them, and further starts. Each charge's lowest state was then solved again with a free spin and a search for lower electronic states. A charge counts only if it stays at the defect, and its periodic images are removed by this study's own solution of Komsa and Pasquarello's model for layered dielectrics. The single points are only of the charges that HSE06 holds. So small a cell can't show a shallow level. A layer's band edges are calculated apart, in the same functional on a k-mesh, and lined up by the potential at its inner atoms. They are the bulk material's, and lack a thin layer's confinement, though a monolayer's are those of the lone sheet. A crystal's have r²SCAN's shift from spin–orbit coupling, which nothing else has, and a glass's lie in the tails of its bands. No energy has vibrations or temperature.", "known_errors": "Against 10 measured activation energies of H₂'s reaction with dangling bonds and of the H's loss, with zero-point terms, HSE06 was 0.35 eV off on average (16% of their size). That missed our marks, but beat predicting no change between like cases. The others' mean misses were: HISS 0.36 eV (17%), r²SCAN 0.39 eV (18%). At the Si and Ge of a channel, its barriers counted from H₂ in the gas were on average 0.33 eV too low (21%), and its energies to free an H atom 0.48 eV too high (18%). Some of the measured barriers count from H₂ dissolved in the oxide, which could move that first error by 0.1 eV (6%) either way. Those are all in Si, SiGe, SiC or SiO₂, and no other material's, passivant's or step's energy was checked. r²SCAN's anharmonic X–H stretches were on average 2.6% from 12 measured ones, some of them on free surfaces. That failed our check, as it did no better between like cases than predicting no change. Against 10 measured levels of dangling bonds at Si and SiC under SiO₂, HSE06 was 0.58 eV off on average (28% of the gap). That failed our check, as it did no better between like cases than predicting no change. On Si its +1/0 levels were on average 0.31 eV too low (28%), and its 0/−1 levels 0.13 eV too high (12%). On SiC those of a C adatom over a second-layer C, which may not be the measured centre, were 2.01 eV too high (62%). On the hollow site, which was tried afterwards, its +1/0 level was 0.43 eV too low (13%), and its 0/−1 level 0.92 eV too high (28%). Against 46 measured levels of main-group defects in bulk crystals, placed in the middle of such stacks' channels, HSE06 gave a value for 43, and was 0.13 eV off on average (7% of the gap). That missed our marks, but beat predicting no change between like cases. Against 24 measured levels of transition metals placed likewise, HSE06 was 0.18 eV off on average (13% of the gap). That passed our check. Against 9 measured levels in insulators, which are less surely assigned, HSE06 gave a value for 7, and was 0.54 eV off on average (8% of the insulator's calculated gap), mostly too low. That missed our marks, but beat predicting no change between like cases. Against 36 measured valence offsets at insulators, HSE06 was 0.73 eV off on average (36% of their size), mostly too low. That missed our marks, but beat predicting no change between like cases. HSE06's isotropic hyperfine couplings were a median of 22% from 9 measured ones. That missed our marks, but beat predicting no change between like cases. This stack's HSE06 barrier for holes from amorphous Si₃N₄ into GaN, at its (0001) face, is 0.10 eV (23%) over the median of 4 laboratories' measurements, which span 1.6 eV. This stack's HSE06 barrier for holes from GaN into amorphous Si₃N₄, at its (000-1) face, is 0.51 eV (11% of the latter layer's calculated gap) under the median of 2 laboratories' measurements. At the nitride's K centre (a dangling bond on Si with three N behind it), HSE06 had the neutral's spin on that Si, as measured, at 6 of 6 sites, and the measured negative U at 2 of 6 sites (with no value at 1). The mean of its two levels was 1.22 eV too low (27% of the gap). This is no independent check. A 4×4 k-mesh moved r²SCAN's formation energies of seven defects by up to 0.03 eV (about 1%) in a stack on Si that is 12 Å wide, and a Si vacancy's by 0.18 eV (about 5%) in one of 11 Å. The search for forms had one round unless the method says two, and it can miss a lower one, above all in a glass. After one round, a harder search put some charge over 0.1 eV lower in r²SCAN in 18 of 70 random defects, by 0.55 eV on average (19% of those formation energies) and up to 1.3. After two, a third round did so in 8 of 50 others, by 0.47 eV on average (23% of those formation energies) and up to 1.0. A state with fewer than two unpaired electrons had our DFT code's light search for lower electronic states, and its standard one lowered none of 180 such states. In 139 defects, VASP's r²SCAN levels on the same structures differed by 0.02 eV on average (0.8% of the first layer's HSE06 gap). In 73 cases drawn at random, a wider search from another seed found a passivated form over 0.1 eV lower in r²SCAN for 21, by up to 3.44 eV (74% of its binding energy). In 69 cases, VASP's r²SCAN binding energy on the same structures differed by 0.03 eV on average (0.5%).", "notes": ["The passivated site is the clean stack's own, which was built round this H.", "In each charge the search preferred forms in which the passivant stays as a cap on that atom. One with other bonds can be lower.", "At the valence edge the capped site is only metastable, as HSE06 puts it 3.53 eV over the bare defect and a separate proton. The energies given are the capped site's, and no form with the H as a proton beside the bare defect is counted.", "The lone interstitial: In HSE06's charge +1 it brings the new bonds N175–H293 and Si224–N239.", "In HSE06 the valence band of amorphous Si₃N₄ reaches into the gap of GaN, to 0.36 eV, so a level or a Fermi level under that lies in that band.", "Bare: The defect may have further levels in its own layer's wider gap, since a charge whose orbital lies in the bands of GaN can't be kept on it here.", "With the passivant: Other charges were tried only in r²SCAN, which gave none that HSE06 took up. This cell can't show a shallow level.", "With the passivant: The defect may have further levels in its own layer's wider gap, since a charge whose orbital lies in the bands of GaN can't be kept on it here."], "conventions": "Edges, levels and orbitals count from each functional's own valence edge of GaN, where that layer comes nearest to the bare defect, though a lone interstitial inside that layer counts from the edge at its own place. A built-in field makes that edge vary with depth, which moves any energy that changes the charge. A binding energy is what it takes to remove the passivant, and a reaction energy is negative where passivation gives energy off. An energy at an edge or at mid-gap has the Fermi level there in GaN, and each defect in its lowest held charge. Atoms keep their numbers in the clean stack, added ones follow those, and z runs across the layers. Each near atom is at its periodic image nearest the defect, so a bond may cross the cell's edge. An IAO charge is an atom's charge in our DFT code's intrinsic atomic orbitals.", "band_edges_eV": {"HSE06": {"GaN": {"valence": 0.0, "conduction": 3.21}, "amorphous Si₃N₄": {"valence": 0.36, "conduction": 4.8}}, "HISS": {"GaN": {"valence": 0.0, "conduction": 4.06}, "amorphous Si₃N₄": {"valence": 0.28, "conduction": 5.56}}, "TASK": {"GaN": {"valence": 0.0, "conduction": 3.11}, "amorphous Si₃N₄": {"valence": 0.44, "conduction": 4.96}}, "r²SCAN": {"GaN": {"valence": 0.0, "conduction": 2.36}, "amorphous Si₃N₄": {"valence": 0.44, "conduction": 3.99}}, "G₀W₀ from HSE06, in the bulk crystal, on HSE06's scale, with no like correction to the defect's levels": {"known_error": "G₀W₀'s edges aren't shown to be better than the hybrids'. It has no vertex terms or vibrations, its gap of Si is 1.41 eV, or 26% over the 1.12 measured at room temperature, and a start from r²SCAN made seven crystals' gaps 6 to 15% narrower.", "GaN": {"valence": -0.8, "conduction": 3.11}}}, "binding_energy_eV": {"against a free H atom": {"with both in charge 0": {"HSE06": 4.2, "HISS": 4.29, "r²SCAN": 4.1}, "at the valence edge": {"HSE06": 2.28, "HISS": 2.07, "r²SCAN": 2.97}, "at mid-gap": {"HSE06": 3.89, "HISS": 4.1, "r²SCAN": 4.1}, "at the conduction edge": {"HSE06": 2.92, "HISS": 2.59, "r²SCAN": 3.26}}, "against interstitial H, as found at one place 1.8 Å into the amorphous Si₃N₄": {"at the valence edge, where HSE06 gives that the charge +1": {"HSE06": -3.53, "r²SCAN": -2.25}, "at mid-gap, where HSE06 gives that the charge +1": {"HSE06": -0.32, "r²SCAN": 0.06}, "at the conduction edge, where HSE06 gives that the charge +1": {"HSE06": 0.32, "r²SCAN": 0.4}}}, "reaction_energy_at_mid-gap_eV": {"exchanging atoms with H₂ molecules": {"HSE06": -1.62, "HISS": -1.83, "r²SCAN": -1.77}}, "effect on the gap of GaN": {"bare, it has a deep level in the gap; with the passivant, it is neutral across the gap": ["HSE06", "HISS", "r²SCAN"]}, "lowest_held_charges_as_the_Fermi_level_rises_through_that_gap": {"bare": {"HSE06": ["+1", "0", "−1"], "HISS": ["+1", "0", "−1"], "TASK": ["+1", "0", "−1"], "r²SCAN": ["+1", "0", "−1"]}, "passivated": {"HSE06": ["0"], "HISS": ["0"], "r²SCAN": ["0"]}}, "charge_transition_levels_eV": {"bare": {"+1/0": {"HSE06": 1.91, "HISS": 2.23, "TASK": 1.15, "r²SCAN": 1.13}, "0/−1": {"HSE06": 1.93, "HISS": 2.35, "TASK": 1.66, "r²SCAN": 1.52}}, "passivated": "No deep level was found."}, "agreement_of_the_functionals": {"spread_of_the_binding_energy_at_mid-gap": "0.21 eV, or 5% of HSE06's binding energy", "all_give_the_reaction_with_the_elements_one_sign": true, "all_give_one_effect_on_the_gap": true}, "bare_at_mid-gap_in_HSE06": [{"charge": "+1", "net_spin_moment_mu_B": 0, "atoms": [{"atom": "N175", "bonds_angstrom": {"N260": 1.513, "Si209": 1.869, "Si224": 1.944}, "bond_angles_degrees": [105.7, 108.2, 135.1], "iao_charge": -0.7, "iao_charge_in_the_clean_stack": -0.99}], "new_bonds_angstrom": {"N175–N260": 1.51}, "largest_move_of_a_host_atom_angstrom": {"within 5 Å": 0.66, "beyond": 0.18}, "included_correction_for_periodic_images_eV": 0.12}], "passivated_in_HSE06": [{"charge": "0", "net_spin_moment_mu_B": 0, "atoms": [{"atom": "N175", "bonds_angstrom": {"H176": 1.019, "Si209": 1.793, "Si224": 1.852}, "bond_angles_degrees": [105.3, 107.6, 137.3], "iao_charge": -0.99, "iao_charge_in_the_clean_stack": -0.99}, {"atom": "H176", "bonds_angstrom": {"N175": 1.019}, "iao_charge": 0.29, "iao_charge_in_the_clean_stack": 0.29}], "distances_across_the_defect_angstrom": {"N175–H176": 1.02}, "largest_move_of_a_host_atom_angstrom": {"within 5 Å": 0.0, "beyond": 0.0}, "included_correction_for_periodic_images_eV": 0.0, "near_atoms_angstrom": {"N175": [0.27, -0.43, 0.03], "H176": [-0.27, 0.43, -0.03], "Si209": [-0.59, -1.56, 1.12], "Si224": [1.18, -0.53, -1.59], "N260": [-2.01, -0.02, -1.2], "N171": [-0.45, 2.1, -0.94], "Si216": [1.3, 2.27, -0.95], "H164": [1.51, 0.85, 2.23], "Si233": [-1.33, -1.28, -2.15], "N265": [1.69, 1.05, -2.19], "Si207": [-1.79, 1.51, -1.89], "H172": [-0.8, 2.91, -0.42], "N246": [-2.36, -1.77, 0.84], "N254": [0.35, -2.96, 0.8], "N245": [0.18, -1.04, -2.93], "N288": [2.14, -1.93, -1.25], "H162": [-1.73, 1.61, 2.18], "Si230": [-3.21, -0.42, -0.05], "Si190": [0.71, -3.13, -0.91]}}], "hydrogen's_vibrations_in_r²SCAN": {"charge": "0", "stretches_with_only_that_bond's_atoms_moving_per_cm": [{"bond": "N175–H176", "length_angstrom": 1.02, "with_H": {"harmonic": 3336, "anharmonic_fundamental": 3126}, "with_D": {"harmonic": 2437, "anharmonic_fundamental": 2326}}], "harmonic_modes_of_its_H_with_all_other_atoms_held_per_cm": [811, 1269, 3234], "their_zero_point_energy_eV": {"H": 0.329, "D": 0.233}}, "higher_forms_with_the_passivant": {"charge 0": {"r²SCAN": [{"eV_higher": 0.31, "net_spin_moment_mu_B": 0}]}}, "charges_tried_and_not_held_with_the_passivant": {"r²SCAN": {"+2": "a hole lay in the stack's own filled states, wholly or in part", "+1": "a hole lay in the stack's own filled states, wholly or in part"}}, "run_times": ["r²SCAN relaxation in our DFT code, 37 runs (291 to 293 atoms): 60 to 689 s each on 16 vCPUs (AMD EPYC, Intel Xeon).", "search of the defect's forms with the learned potential PET-MAD, 4 runs (291 to 293 atoms): 198 to 366 s each on 16 vCPUs (AMD EPYC, Intel Xeon).", "r²SCAN single point with a search for lower states in our DFT code, 9 runs (291 to 293 atoms): 124 to 602 s each on 16 vCPUs (AMD EPYC, Intel Xeon).", "r²SCAN rough single points on the proposed forms in our DFT code, 9 runs (291 to 293 atoms): 74 to 152 s each on 16 vCPUs (AMD EPYC, Intel Xeon).", "r²SCAN relaxation in our DFT code, 2 runs (291 to 292 atoms): 14 to 25 s each on one H100.", "HSE06 relaxation in our DFT code (292 atoms): 520 s on 16 vCPUs (AMD EPYC).", "HSE06 single point with a search for lower states in our DFT code (292 atoms): 599 s on 32 vCPUs (AMD EPYC).", "HSE06 relaxation in our DFT code, 5 runs (291 to 292 atoms): 17 to 31 s each on one H100.", "HSE06 single point with a search for lower states in our DFT code, 4 runs (291 to 292 atoms): 39 to 52 s each on one H100.", "HISS single point with a search for lower states in our DFT code, 5 runs (291 to 292 atoms): 620 to 2,011 s each on 32 vCPUs (AMD EPYC, Intel Xeon).", "TASK single point with a search for lower states in our DFT code, 4 runs (291 to 292 atoms): 135 to 409 s each on 16 vCPUs (AMD EPYC, Intel Xeon, Intel Xeon 6975P-C).", "relaxations with a learned potential, and not DFT, 7 runs (292 to 293 atoms): 7 to 12 s each on one shared H100.", "r²SCAN displacements of hydrogen in our DFT code (292 atoms): 624 s on 16 vCPUs (AMD EPYC).", "HSE06 relaxation in our DFT code, 3 runs (293 atoms): 15 to 26 s each on one H200.", "HSE06 single point with a search for lower states in our DFT code, 3 runs (293 atoms): 36 to 49 s each on one H200."]}